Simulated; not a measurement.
{"formula": "BaCaMnSe3", "space_group": "Cmcm", "property": "band gap and magnetic moments under pressure", "method": {"name": "r²SCAN+rVV10, from cells of slightly less and more volume with the shape and atoms relaxed, at 0 K", "program": "dft", "known_error": "In our tests of r²SCAN on nine mostly stiff crystals without moments, the gap's dE/d ln V was on average 1.0 eV from the measured one and its dE/dP 7 meV per GPa, though a soft crystal's error per GPa can be many times that, and those tests say nothing of a magnet's slopes."}, "notes": ["The remaining notes are on the crystal's structure and ground state.", "Without a U, the gap in r²SCAN+rVV10 of a compound with moments on an open d shell can be several times too narrow.", "r²SCAN+rVV10 can choose the wrong magnetic order, or give one to a crystal that really has none."], "caution": "Some of these results are doubtful; see the notes after them.", "values": {"gap_slope_with_pressure_meV_per_GPa": -64.1, "gap_slope_with_log_volume_eV": 2.42, "least_direct_gap_slope_with_log_volume_eV": 1.29, "log_moment_slope_with_log_volume": 0.07, "hydrostatic_bulk_modulus_GPa": 37.7}, "structure": {"cell": {"a": 4.281, "b": 14.117, "c": 10.916}, "sites": [["Ba", "4c", 0, 0.2519, 0.25], ["Ca", "4a", 0, 0, 0], ["Mn", "4c", 0, 0.5313, 0.25], ["Se", "4c", 0, 0.9307, 0.25], ["Se", "8f", 0, 0.3635, 0.5675]], "relaxed_in": "r²SCAN+rVV10", "starting_structure": "a calculated one from the Open Quantum Materials Database"}, "ground_state": {"method": "r²SCAN+rVV10", "program": "dft", "energy_above_hull_meV_per_atom": 24, "band_gap_eV": 1.88, "magnetic_order": "antiferromagnetic"}, "notes_on_the_results": {"notes": ["With 2% less and more volume (steps of 0.02 in ln V), and the shape and atoms relaxed, in the same magnetic order, the pressure changes by +0.79 and −0.72 GPa, which is a bulk modulus of 37.7 GPa. Each 1% of volume changes a by 0.21%, b by 0.35% and c by 0.43%.", "The r²SCAN+rVV10 gap changes by −49 meV when squeezed and by +48 meV when stretched, so dE/d ln V is 2.42 eV and dE/dP is −64.1 meV per GPa.", "The least direct gap changes by −27 meV when squeezed and by +24 meV when stretched, so its dE/d ln V is 1.29 eV and its dE/dP is −34.2 meV per GPa.", "The integral of the spin density's size, which is 0.81 μB per atom, changes by −0.15% when squeezed and by +0.14% when stretched, so d ln m/d ln V is 0.07.", "In this method a strain lowers the structure's energy, so it is mechanically unstable, and these results are for it with its symmetry kept."]}, "run_times": {"this_property": ["r²SCAN+rVV10 relaxation in a fixed cell, 7 runs (24 atoms, 60 k-points, spin-polarised): from 24 s (1 step) to 56 s (4 steps) on 16 vCPUs (AMD EPYC), summing to 5.4 min.", "r²SCAN+rVV10 single point with band energies, 3 runs (24 atoms, 60 k-points, bands at 58 k-points, spin-polarised): 59 to 72 s each on 16 vCPUs (AMD EPYC), summing to 3.3 min.", "Together these used 2.3 vCPU-hours."]}}